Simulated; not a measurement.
{"formula": "Mo3Pt2N", "space_group": "P4_132", "property": "relaxed structure and formation energy", "method": {"name": "r²SCAN", "program": "dft", "known_error": "On alloys and other crystals with few anions or none in our tests, it missed measured formation enthalpies by 0.05 eV per atom and volumes by 1.5% on average. Its competing phases and elements may have used one too. Put on one zero, their energies agreed within 0.13 meV per atom in nine of ten, but about one magnetic run in fifty ended in another state."}, "notes": ["A learned potential took the relaxation's first steps, and DFT finished it. No distortion of lower symmetry was looked for, except any that an order of spins or orbitals brings, so the crystal may be unstable against one.", "The values with spin–orbit coupling rest on a further run, with no atom moved. All the others leave it out.", "The hull is built from a list of measured and predicted phases of these elements, in the same method. Most of those were relaxed by a learned potential and then loosely by DFT, which in a few left the potential's cell as it was.", "In our tests the cohesive energies of 22 transition metals missed by 0.4 eV per atom on average, and a compound carries its elements' errors in proportion.", "The states at the Fermi level are averaged over about 0.1 eV.", "The formation energy is relative to bcc Mo, fcc Pt and N₂ molecules.", "Our list of phases has no other structure of this formula, so none was compared."], "structure": {"cell": {"a": 6.852}, "sites": [["Mo", "12d", 0.125, 0.2002, 0.4502], ["Pt", "8c", 0.0567, 0.0567, 0.0567], ["N", "4a", 0.375, 0.375, 0.375]], "relaxed_in": "r²SCAN", "before_relaxation": {"source": "a calculated one from the Materials Project", "space_group": "P4_132", "cell": {"a": 6.858}, "sites": [["Mo", "12d", 0.125, 0.2004, 0.4504], ["Pt", "8c", 0.057, 0.057, 0.057], ["N", "4a", 0.375, 0.375, 0.375]]}}, "values": {"formation_energy_eV_per_atom": -0.411, "energy_above_hull_meV_per_atom": 3, "cohesive_energy_eV_per_atom": 5.92, "band_gap_eV": 0.0, "states_at_fermi_level_per_eV_per_atom": 0.22, "unenhanced_sommerfeld_coefficient_mJ_per_K2_per_mol_of_atoms": 0.51, "density_g_per_cm3": 14.29, "volume_Å3_per_atom": 13.4, "magnetic_order": "none", "formation_energy_with_spin_orbit_eV_per_atom": -0.407, "band_gap_with_spin_orbit_eV": 0.0, "states_at_fermi_level_with_spin_orbit_per_eV_per_atom": 0.26, "dimensions_of_bonding": 3, "is_polar": false, "nearest_neighbours_Å": {"Mo–N": 2.15, "Pt–Pt": 2.6}, "neighbours": {"Mo": "2 N at 2.15 Å (154° apart), 6 Pt (2 at 2.74, 2 at 2.90 and 2 at 2.91 Å) and 6 Mo (4 at 2.86 and 2 at 2.93 Å)", "Pt": "3 Pt at 2.60 Å and 9 Mo (3 at 2.74, 3 at 2.90 and 3 at 2.91 Å)", "N": "6 Mo at 2.15 Å"}, "lowest_mixture_of_other_formulas": [{"formula": "MoPt", "space_group": "Pmma", "share_of_atoms": 0.667, "formation_energy_eV_per_atom": -0.348, "structure_is_from": "the Materials Project"}, {"formula": "Mo5N6", "space_group": "P6_3/mcm", "share_of_atoms": 0.306, "formation_energy_eV_per_atom": -0.595, "structure_is_by_analogy": true}, {"formula": "Mo", "share_of_atoms": 0.028}], "energy_above_that_mixture_meV_per_atom": 3}, "notes_on_the_results": {"notes": ["The relaxed crystal is itself among the listed phases, one from the Materials Project, and the Materials Project or the COD lists a sample in its space group.", "No lower state came from starting with parallel spins."]}, "run_times": {"relaxation_and_ground_state": ["The learned potential PET-MAD, first guess at the structure, which DFT may not use (24 atoms): 14 s on 4 vCPUs (Intel Xeon).", "r²SCAN single point, 5 runs (24 atoms): from 15 s (5×5×5 k-mesh, light settings) to 34 s (250 k-points) on 4 vCPUs (AMD EPYC), summing to 2.2 min.", "r²SCAN relaxation (24 atoms, 128 k-points, 5 steps): 19 s on 16 vCPUs (AMD EPYC).", "r²SCAN single point with band energies (24 atoms, 128 k-points, bands at 48 k-points): 18 s on 16 vCPUs (AMD EPYC).", "r²SCAN single point with density of states (24 atoms, 54 k-points, 432-point k-mesh for the density of states): 15 s on 16 vCPUs (AMD EPYC).", "r²SCAN+SOC single point with density of states (24 atoms, 54 k-points, 432-point k-mesh for the density of states): 49 s on 16 vCPUs (AMD EPYC).", "Together these used 37 vCPU-minutes."]}}